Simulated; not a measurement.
{"formula": "Ta3W2Ir", "space_group": "P4/mmm", "property": "orbital make-up of the electronic states", "method": {"name": "r²SCAN, with Löwdin's projections of the states", "program": "our DFT code", "known_error": "In our tests on 61 crystals, our DFT code and VASP agreed within 0.05 eV on a centre and 1 point on a share nine times in ten, but another choice of orbitals often changes a share by 10 to 60% of itself, and typically moves a centre by 0.1 eV, or by 0.3 for an early metal's d and 0.7 for a metal's p."}, "notes": ["Our DFT code projects the states on free atoms' orbitals, made orthogonal by Löwdin's method, and our own script averages over energy, so counts and shares are approximate.", "A shell's centre is the mean energy of the middle 80% of its filled states, over all its element's atoms, and its marks are the means around their 10% and 90% points. Its count includes its share of the bonds, so a formally empty shell has one too.", "Energies are from the Fermi level, and states are counted down to −12 eV, or −17 for Ta 5d and W 5d. A shell may have gaps between its marks, so its centre is a mean and needn't be a level. Weight in a distant band can pull a mark far out, and the centre too.", "Densities of states are of both spins, and are converged to about 5%, except beside narrow peaks and in dips. Those at the Fermi level are averaged over about 0.1 eV, so beside a steep edge they take in its tail.", "The rest of the states lies in shells that aren't named, such as most elements' outer s, or in no orbital, as between the atoms. Most metals' empty p shells aren't projected on, so their neighbours' counts and shares take in part of that weight.", "These states are calculated without spin–orbit coupling, which would split Ir 5d, Ta 5d and W 5d."], "values": {"filled_shells": {"Ta 5d": {"electrons_per_atom": 3.9, "centre_eV": -2.88, "lower_mark_eV": -5.4, "upper_mark_eV": -0.9}, "W 5d": {"electrons_per_atom": 5.1, "centre_eV": -2.38, "lower_mark_eV": -4.7, "upper_mark_eV": -0.7}, "Ir 5d": {"electrons_per_atom": 7.9, "centre_eV": -3.9, "lower_mark_eV": -5.7, "upper_mark_eV": -1.4}}, "states_at_the_fermi_level_per_eV_per_atom": 0.71, "mean_states_per_eV_per_atom_in_ranges_from_the_fermi_level": {"−1.5 to 0 eV": 0.77, "−0.3 to 0 eV": 0.55, "0 to 0.3 eV": 0.59, "0 to 1.5 eV": 0.65}, "shares_at_the_fermi_level_percent": {"W 5d": 40, "Ta 5d": 33, "Ir 5d": 16, "the rest": 12}, "states_at_the_fermi_level_per_eV_per_atom_of_its_element": {"Ta 5d": 0.47, "W 5d": 0.86, "Ir 5d": 0.67}}, "structure": {"cell": {"a": 3.231, "c": 9.548}, "sites": [["Ta", "1a", 0, 0, 0], ["Ta", "2g", 0, 0, 0.3331], ["W", "2h", 0.5, 0.5, 0.1704], ["Ir", "1d", 0.5, 0.5, 0.5]], "relaxed_in": "r²SCAN", "starting_structure": "a calculated one from the Alexandria database"}, "ground_state": {"method": "r²SCAN", "program": "our DFT code", "energy_above_hull_meV_per_atom": 82, "magnetic_order": "none"}, "notes_on_the_results": {"notes": ["Within 1.5 eV of the Fermi level the density of states, per eV and atom and averaged over about 0.1 eV, is highest (1.27) at the lower end of that range. Within 1.5 eV of the Fermi level it is lowest (0.41) at +1.35 eV."]}, "run_times": {"this_property": ["Our DFT code, r²SCAN single point with density of states (6 atoms, 484 k-points, 2,800-point k-mesh for the density of states): 28 s on 4 vCPUs (AMD EPYC)."]}}